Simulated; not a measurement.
{"formula": "Mg2Ga2Al", "space_group": "P4/mbm", "property": "Bader charges", "method": {"name": "r²SCAN, with Bader's analysis of the density", "program": "our DFT code", "known_error": "In our tests on over 100 crystals, our DFT code's and VASP's mean charges of an element differed by 0.01 e in the median, and by about 0.3 e at most, in perchlorates, where our DFT code's match a calculation with all the electrons."}, "notes": ["A Bader charge is not an oxidation state: in a salt it's usually smaller, and in an alloy it also counts how the atoms share the space.", "Our own script averages the atoms' charges, and gives any maximum of the density on a bond between two like atoms of a non-metal or metalloid to those atoms.", "Electrons between the atoms, as in an electride, count as an atom's unless the density has a maximum there."], "values": {"mean_charges_e": {"Mg": 1.55, "Ga": -1.86, "Al": 0.62}, "mean_basin_volumes_Å3": {"Mg": 7.0, "Ga": 31.2, "Al": 18.0}}, "structure": {"cell": {"a": 6.722, "c": 4.18}, "sites": [["Mg", "4g", 0.1716, 0.6716, 0], ["Ga", "4h", 0.367, 0.867, 0.5], ["Al", "2b", 0, 0, 0.5]], "relaxed_in": "r²SCAN", "starting_structure": "a calculated one from the Alexandria database"}, "ground_state": {"method": "r²SCAN", "program": "our DFT code", "energy_above_hull_meV_per_atom": 43, "magnetic_order": "none"}, "run_times": {"this_property": ["Our DFT code, r²SCAN single point with Bader charges (10 atoms, 448 k-points): 38 s on 4 vCPUs (AMD EPYC)."]}}